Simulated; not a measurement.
{"formula": "RaMnO2Br", "space_group": "Cmcm", "property": "refractive index and optical absorption", "method": {"name": "r²SCAN+U by independent particles, moved to HSE06's gap, without excitons, local fields, phonons or spin–orbit coupling", "program": "dft", "known_error": "We have no test on magnets, and in our tests on 54 other crystals with direct gaps over 1.2 eV, it missed the refractive index measured below the gap by 3% on average."}, "notes": ["In a magnet one shift for all transitions is crude, and those within an ion's own shell, which colour many such crystals, are missing.", "The onsets share the error of HSE06's gap. In our tests on 44 magnetic insulators of 3d metals, HSE06 missed the measured gap, mostly an edge of absorption, by 0.7 eV on average, and was usually too wide.", "Coordinates of k are in the reciprocal axes of the conventional cell.", "The remaining notes are on the crystal's structure and ground state.", "Nearly all the compounds of Ra from which the hull is built are copies of like elements' compounds, so a missing competing phase is likelier than usual.", "In our tests on oxides, the gap in r²SCAN with a U missed measured ones by 0.5 eV on average, and was about as often too wide as too narrow.", "r²SCAN+U can choose the wrong magnetic order, or give one to a crystal that really has none."], "structure": {"cell": {"a": 6.149, "b": 13.835, "c": 5.544}, "sites": [["Ra", "4c", 0, 0.1188, 0.25], ["Mn", "4c", 0, 0.4956, 0.25], ["O", "8e", 0.2908, 0, 0], ["Br", "4c", 0, 0.7323, 0.25]], "relaxed_in": "r²SCAN+U (U = 1.7 eV on Mn)", "starting_structure": "a guess, made by putting other elements into another crystal's structure, with its cell estimated from like compounds, by learned potentials and a fit to DFT's volumes"}, "values": {"refractive_index_at_long_wavelengths": 1.83, "electronic_permittivity": 3.34, "refractive_index_at_589_nm": 1.86, "refractive_index_at_589_nm_by_polarisation": {"along a": 1.88, "along b": 1.76, "along c": 1.94}, "birefringence_at_long_wavelengths": 0.158, "birefringence_at_589_nm": 0.176, "abbe_number": 33, "onset_of_direct_absorption_at_1_per_μm_eV": 5.04, "onset_above_band_gap_eV": 0.44, "onset_of_direct_absorption_at_10_per_μm_eV": 5.34, "direct_absorption_at_589_nm_per_μm": 0, "efficiency_of_an_ideal_solar_cell_0.5_μm_thick_by_direct_absorption_percent": 0.0}, "ground_state": {"method": "r²SCAN+U", "program": "dft", "energy_above_hull_meV_per_atom": 0, "magnetic_order": "antiferromagnetic"}, "notes_on_the_results": {"notes": ["Every transition is moved up by 1.32 eV, which makes the least direct gap 4.67 eV, as in HSE06. The band gap in HSE06 is 4.60 eV, and without phonons nothing is absorbed between the two.", "The transition across r²SCAN+U's least direct gap, at a point near k = (0.44, 0, 0.5), is forbidden or nearly so: its Kane energy 2|p|²/m is under 0.01 eV. The first transition at that point whose mean Kane energy is 1 eV or more lies 1.02 eV higher.", "Direct absorption that is under 1 per μm, but can still matter in a thick piece, begins at the least direct gap of 4.67 eV.", "Some polarisation reaches 1 per μm at 4.79 eV, and at 5.16 eV all of them do, a spread of 0.37 eV. By axis, it is first reached at 5.16 eV along a, 5.15 eV along b and 4.79 eV along c. In between, the strongest absorption falls back to 0.62 per μm, at 4.94 eV.", "Up to 12 eV, the mean ε₂, smoothed by 0.1 eV, has peaks of 2.6 at 5.6 eV, 2.8 at 6.1 eV, 2.5 at 6.7 eV and 4.7 at 9.2 eV."]}, "run_times": {"this_property": ["HSE06 single point with band energies (10 atoms, 32 k-points, bands at 5 k-points, spin-polarised): 17 s on 16 vCPUs (AMD EPYC).", "r²SCAN+U single point with independent-particle optics, 2 runs (10 atoms, 160 k-points, spin-polarised): 4.0 min (1 k-point for the optics, 40 empty bands) and 39 min (64 empty bands, k·p interpolation between the k-points) on 4 vCPUs (Intel Xeon).", "Together these used 2.9 vCPU-hours."]}}